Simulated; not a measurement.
{"formula": "WO3", "space_group": "Pbcn", "property": "lattice thermal conductivity", "of": {"temperature_K": 300}, "method": {"name": "harmonic phonons by finite displacements in r²SCAN", "program": "Our DFT code for the forces and phonopy 4.13 for the interpolation, with our own scripts for the force constants and sums", "known_error": "In our tests of r²SCAN, 11 of 136 crystals with a measured structure had an imaginary mode, and in 7 crystals whose lowest mode was at 20i to 73i cm⁻¹, VASP's lay within 9 cm⁻¹ of it."}, "notes": ["Wavevectors q are in the reciprocal axes of the conventional cell.", "The values leave out spin–orbit coupling.", "The remaining notes are on the crystal's structure and ground state.", "A measured crystal that otherwise matches it is reported with a distortion to a lower symmetry, which the calculated one lacks.", "The gap in r²SCAN is typically 20 to 30% too narrow, by our tests."], "caution": "Some of these results are doubtful; see the notes after them.", "structure": {"cell": {"a": 7.338, "b": 7.769, "c": 7.58}, "sites": [["W", "8d", 0.2482, 0.2181, 0.0279], ["O", "8d", 0.0004, 0.2206, 0.9655], ["O", "8d", 0.2144, 0.2424, 0.2594], ["O", "8d", 0.2181, 0.4948, 0.0122]], "relaxed_in": "r²SCAN", "starting_structure": "a calculated one from the Materials Project"}, "values": {"conductivity_W_per_m_K": null}, "ground_state": {"method": "r²SCAN", "program": "our DFT code", "energy_above_hull_meV_per_atom": 0, "magnetic_order": "none"}, "notes_on_the_results": {"notes": ["No conductivity was calculated, since the Boltzmann equation needs every phonon to be real.", "There are imaginary modes at 2 of the 8 wavevectors that were calculated. The lowest calculated mode is 24i cm⁻¹ at q = (1/2, 0, 0). It has 87% of its kinetic energy on O and 13% on W. O moves furthest. So the crystal would probably distort at 0 K, unless zero-point motion prevents it. Heat can make such a structure stable, which harmonic phonons can't show."]}, "run_times": {"this_property": ["Our DFT code, r²SCAN single point, 110 runs: from 17 s (32 atoms, 64 k-points) to 67 s (64 atoms, 32 k-points) on 16 vCPUs (AMD EPYC), summing to 72 min.", "Our DFT code, r²SCAN DFPT permittivity and Born charges with their ground state (32 atoms, 36 k-points, further k-points of its own for the field's response): 1.9 min on 16 vCPUs (AMD EPYC).", "phonopy, phonon spectrum and thermal properties from given force constants (32 atoms): 18 s on 4 vCPUs (Intel Xeon).", "phonopy, phonon density of states from given force constants (32 atoms): 3 s on 4 vCPUs (Intel Xeon).", "Together these used 20 vCPU-hours."]}}